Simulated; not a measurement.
{"material": "amorphous Ta₇₃Hf₂₁Lu₆ oxide", "family": "amorphous high-κ oxides", "design": {"base": "Ta", "second": "Hf", "second_percent": 21, "third": "Lu", "third_percent": 6, "fourth": null, "fourth_percent": 0, "nitrogen": 0}, "nominal_atomic_percent": {"Hf": 6.3, "Lu": 1.8, "O": 70.01, "Ta": 21.89}, "method": "One cell of this glass, which learned potentials quenched from the melt and DFT then relaxed. One cell's values scatter about the glass's. Springs kept the hot anions from pairing. So fast a quench leaves more disorder than a real glass has, and the composition may really crystallise or unmix. VASP then calculated the cells in r²SCAN+rVV10 at one k-point, without spin. A cell counts as relaxed if no force is over 0.15 eV/Å. A learned potential proposes how the ions follow a strain or a field, and directions in which it slides are pinned. That can leave one cell's modulus a fifth too high. The moduli are Voigt's averages, an upper bound. Neighbours are counted within 1.32 times the cation's usual distance to its three nearest anions, and their means are over the cations. The mean bond length averages each kind of bond's median. The formation energy is from the elements' crystals and molecules, whose runs had their own cutoff and k-meshes, with no correction. The electrons' responses are plain r²SCAN's. The spectrum is of independent electrons on a finer mesh, with the empty bands raised by HSE06's shift. Tauc's line is fitted where α is 30,000 to 200,000 per cm, and no gap is given where it ends well below the cells' lowest transitions. The index is at 633 nm, from ε∞ in a finite field, with that spectrum's dispersion.", "check_against_measurements": {"summary": "Against measurements on dense films and bulk glasses of oxides and oxynitrides, this method's mean error, and its root-mean-square error in a change, were: density 1% low and 5% (45 cases); Young's modulus 18% low and 21% (29 cases); index 1% high and 3% (34 cases); dielectric constant κ 3% low and 37% (76 cases); Tauc gap 13% low and 23% (31 cases, and 1 with no value). Over amorphous materials of all sorts, they were 1% high and 2% for 50 bond lengths, and 1% high and 13% for 53 coordination numbers. No formation energy or thermal conductivity was compared.", "properties": {"density": {"bar": "met", "least_change_taken_as_resolved": "12%"}, "Young's modulus": {"bar": "missed, with an error in a change of 21% (23% among films), against a bar of 11% and 64% for predicting no change", "least_change_taken_as_resolved": "26%"}, "refractive index": {"bar": "missed, with an error in a change of 4.1% among films, against a bar of 3.5% and 19% for predicting no change", "least_change_taken_as_resolved": "7%"}, "dielectric constant κ": {"bar": "missed, with an error in a change of 37% (45% among films), against a bar of 15% and 90% for predicting no change", "least_change_taken_as_resolved": "57%"}, "Tauc gap": {"bar": "missed, with an error in a change of 23%, against a bar of 9% and 39% for predicting no change", "least_change_taken_as_resolved": "26%"}, "mean bond length": {"bar": "missed, with an error in a change of 2.7% among films, against a bar of 2% and 22% for predicting no change", "least_change_taken_as_resolved": "4%"}, "mean coordination number": {"bar": "missed, with an error in a change of 13% (15% among films), against a bar of 10% and 69% for predicting no change", "least_change_taken_as_resolved": "17%"}}}, "atoms_in_the_cell": {"Hf": 6, "Lu": 2, "O": 70, "Ta": 22}, "density_g_per_cm3": 7.715, "youngs_modulus_gpa": 87.181, "mean_coordination": 5.833, "mean_bond_length_angstrom": 2.01, "formation_energy_ev_per_atom": -3.157, "static_dielectric_constant": 18.19, "refractive_index": 2.059, "tauc_gap_ev": 4.509, "bulk_modulus_gpa": 68.287, "shear_modulus_gpa": 33.864, "electronic_dielectric_constant": 4.075, "hse06_gap_between_levels_at_gamma_ev": 4.59, "failures": [], "structure_from_the_learned_potential": {"cubic_cell_side_angstrom": 11.338, "positions_angstrom": {"Hf": [[4.746, 8.746, 4.298], [9.583, 3.347, 9.088], [8.53, 0.823, 3.497], [1.578, 5.112, 1.471], [8.494, 9.227, 11.18], [0.638, 8.825, 7.908]], "Lu": [[0.985, 7.208, 4.494], [8.603, 6.935, 8.116]], "O": [[0.302, 10.77, 8.241], [2.244, 9.618, 1.879], [2.484, 1.975, 3.14], [3.098, 1.206, 0.523], [0.448, 3.508, 4.622], [8.852, 3.982, 4.546], [6.642, 5.095, 0.248], [5.206, 3.633, 1.764], [10.063, 8.876, 0.927], [3.865, 2.707, 8.855], [6.228, 3.02, 6.249], [2.039, 5.465, 5.733], [2.708, 6.783, 1.451], [9.332, 4.443, 1.87], [9.658, 5.406, 9.253], [6.92, 11.096, 2.986], [6.686, 7.699, 7.169], [5.924, 1.775, 0.008], [9.006, 7.892, 6.202], [0.247, 8.617, 3.193], [4.916, 8.234, 2.384], [8.466, 3.173, 10.96], [4.394, 4.753, 6.739], [0.582, 3.24, 1.839], [5.183, 4.386, 4.231], [9.802, 10.742, 2.929], [0.285, 1.003, 5.363], [2.538, 0.485, 7.141], [1.385, 1.444, 9.713], [10.126, 1.969, 2.839], [7.501, 5.419, 6.435], [7.757, 7.952, 9.776], [6.76, 8.778, 4.488], [3.721, 10.481, 3.788], [6.675, 5.777, 9.029], [7.358, 7.755, 0.858], [4.664, 9.66, 6.122], [5.178, 0.896, 7.35], [4.783, 7.569, 10.896], [10.989, 3.675, 10.688], [10.752, 5.794, 5.312], [10.167, 1.246, 0.128], [2.623, 9.345, 7.901], [10.583, 1.658, 8.485], [0.509, 6.086, 0.035], [2.922, 4.624, 3.219], [4.76, 1.281, 2.665], [2.471, 3.967, 11.297], [10.515, 7.744, 8.887], [1.656, 7.384, 9.083], [7.273, 10.688, 0.309], [5.31, 6.762, 5.366], [8.512, 6.615, 3.72], [4.272, 6.85, 8.343], [7.936, 2.94, 8.116], [0.2, 5.787, 2.85], [0.516, 10.551, 0.07], [1.005, 0.218, 2.638], [0.61, 8.414, 6.112], [4.772, 9.77, 9.003], [9.994, 3.795, 6.972], [7.572, 2.059, 2.057], [9.535, 10.393, 9.879], [8.393, 1.561, 5.368], [3.747, 2.515, 5.287], [0.732, 5.088, 8.186], [4.543, 10.52, 1.182], [1.359, 2.888, 7.031], [2.728, 9.005, 10.815], [3.178, 7.313, 4.31]], "Ta": [[11.241, 9.909, 2.002], [6.834, 3.212, 0.729], [5.736, 6.088, 7.427], [3.042, 0.105, 2.34], [9.768, 5.266, 3.561], [10.999, 0.171, 10.113], [10.209, 3.005, 0.872], [3.518, 8.396, 1.153], [6.073, 0.262, 1.39], [3.504, 8.311, 9.293], [4.543, 2.664, 6.932], [7.562, 7.328, 5.282], [0.433, 4.492, 6.356], [0.554, 1.96, 3.588], [4.104, 10.687, 7.469], [4.198, 3.083, 3.251], [2.81, 2.354, 10.441], [0.117, 6.182, 9.582], [3.8, 5.551, 4.903], [6.541, 6.812, 10.874], [0.755, 1.141, 7.194], [8.125, 3.253, 6.232]]}}, "structure_relaxed_by_dft": {"cubic_cell_side_angstrom": 11.197, "positions_angstrom": {"Hf": [[4.701, 8.718, 4.269], [9.483, 3.433, 9.078], [8.138, 0.749, 3.36], [1.544, 4.98, 1.53], [8.175, 8.889, 11.039], [0.951, 8.858, 7.736]], "Lu": [[0.868, 7.26, 4.451], [8.672, 6.981, 7.939]], "O": [[0.529, 10.748, 8.236], [1.989, 9.413, 1.828], [2.339, 1.885, 3.323], [2.649, 1.009, 0.615], [0.248, 3.549, 4.576], [8.808, 3.79, 4.567], [5.883, 4.774, 10.953], [5.505, 3.552, 2.058], [9.885, 8.575, 0.708], [4.027, 2.981, 8.905], [6.038, 3.591, 6.762], [1.863, 5.57, 5.634], [2.68, 6.649, 1.505], [9.097, 4.311, 1.88], [9.697, 5.48, 9.196], [6.502, 10.84, 2.974], [6.744, 7.427, 6.983], [5.269, 1.806, 11.098], [9.031, 8.018, 6.013], [11.068, 8.477, 3.132], [4.822, 8.191, 2.366], [8.242, 3.232, 10.829], [4.029, 4.803, 6.701], [0.474, 3.121, 1.926], [5.074, 4.461, 4.268], [9.344, 10.541, 2.609], [0.411, 1.109, 5.568], [2.944, 0.775, 7.199], [1.767, 1.714, 9.368], [9.856, 1.843, 2.941], [7.61, 5.338, 6.173], [7.494, 7.913, 9.43], [6.728, 8.651, 4.285], [3.526, 10.319, 3.803], [7.008, 5.463, 8.724], [7.269, 7.148, 0.554], [5.072, 9.859, 5.966], [5.398, 1.16, 7.414], [4.732, 7.59, 10.848], [10.828, 3.525, 10.679], [10.543, 5.854, 5.384], [9.789, 1.147, 0.079], [2.957, 9.311, 7.653], [10.631, 1.747, 8.536], [0.696, 5.972, 11.154], [2.832, 4.502, 3.253], [4.497, 1.278, 2.482], [2.687, 3.811, 0.252], [10.654, 7.782, 8.66], [1.962, 7.209, 8.667], [6.947, 10.378, 0.248], [5.177, 6.721, 5.406], [8.436, 6.439, 3.63], [4.81, 6.645, 8.597], [8.033, 2.546, 8.017], [0.201, 5.708, 2.867], [0.387, 10.418, 11.178], [0.758, 0.137, 2.722], [0.718, 8.69, 5.924], [5.006, 9.671, 8.944], [9.848, 3.786, 6.953], [7.344, 1.709, 1.711], [9.221, 10.119, 9.665], [7.793, 1.576, 5.212], [4.131, 2.31, 5.144], [0.777, 4.853, 8.16], [4.253, 10.333, 1.137], [1.802, 3.017, 6.806], [2.688, 8.859, 10.532], [3.081, 7.37, 4.276]], "Ta": [[10.894, 9.716, 1.859], [6.476, 3.156, 0.513], [5.849, 5.67, 7.149], [2.77, 0.054, 2.361], [9.663, 5.074, 3.552], [10.602, 0.077, 9.906], [9.971, 2.843, 0.971], [3.419, 8.296, 1.128], [5.815, 0.181, 1.336], [3.706, 8.193, 9.137], [4.246, 2.681, 7.044], [7.596, 7.316, 5.169], [0.38, 4.49, 6.264], [0.437, 1.838, 3.732], [4.474, 10.692, 7.429], [4.136, 3.003, 3.369], [3.107, 2.285, 10.521], [0.334, 6.192, 9.381], [3.657, 5.592, 4.867], [6.289, 6.535, 10.308], [1.07, 1.368, 7.428], [7.937, 3.183, 6.241]]}}, "run_times": ["melt and quench on the learned potential PET-MAD-S 1.6 (with VASP's single points, to correct its pressure), 6 runs (100 to 104 atoms): 5,385 to 6,778 s each on 4 vCPUs (AMD EPYC).", "r²SCAN+rVV10 relaxation in VASP, 6 runs (100 to 104 atoms): 1,382 to 7,716 s each on 16 vCPUs (AMD EPYC, Intel Xeon).", "r²SCAN response to a field in VASP, 4 runs (100 to 103 atoms): 2,405 to 3,937 s each on 16 vCPUs (AMD EPYC).", "r²SCAN+rVV10 force constants in VASP, 4 runs (100 to 103 atoms): 575 to 1,331 s each on 16 vCPUs (AMD EPYC, Intel Xeon).", "r²SCAN+rVV10 elastic constants in VASP, 6 runs (100 to 104 atoms): 1,142 to 3,613 s each on 16 vCPUs (AMD EPYC).", "HSE06 levels in VASP, 4 runs (100 to 103 atoms): 374 to 619 s each on 16 vCPUs (AMD EPYC).", "r²SCAN optical spectrum in VASP, 4 runs (100 to 103 atoms): 543 to 1,059 s each on 16 vCPUs (AMD EPYC, Intel Xeon)."]}